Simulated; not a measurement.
{"formula": "Cs2Cu2HgCl6", "space_group": "C2/m", "property": "orbital make-up of the electronic states", "method": {"name": "r²SCAN+rVV10, with Löwdin's projections of the states", "program": "our DFT code", "known_error": "In our tests on 61 crystals, our DFT code and VASP agreed within 0.05 eV on a centre and 1 point on a share nine times in ten, but another choice of orbitals often changes a share by 10 to 60% of itself, and typically moves a centre by 0.1 eV, or by 0.3 for an early metal's d and 0.7 for a metal's p."}, "notes": ["Our DFT code projects the states on free atoms' orbitals, made orthogonal by Löwdin's method, and our own script averages over energy, so counts and shares are approximate.", "A shell's centre is the mean energy of the middle 80% of its filled states, over all its element's atoms, and its marks are the means around their 10% and 90% points. Its count includes its share of the bonds, so a formally empty shell has one too.", "Energies are from the valence-band top, and states are counted down to −12 eV, or −17 for Cs 5p, Hg 5d and Cl 3p. A shell may have gaps between its marks, so its centre is a mean and needn't be a level. Weight in a distant band can pull a mark far out, and the centre too.", "The shares of the highest filled and the lowest empty state are means over any states that are degenerate with them. Those within 0.3 eV can differ, since a flatter band nearby can outweigh that state.", "The empty d shell of Cs isn't projected on, so the other atoms' shares take in part of that weight.", "These states are calculated without spin–orbit coupling, which would split Cs 5p and Hg 5d.", "The remaining notes are on the crystal's structure and ground state.", "r²SCAN binds monovalent Cu in halides too weakly against divalent Cu and the metal, by 0.3 to 0.5 eV for each Cu atom in our tests against measurement. So it makes the real CuCl, CuBr and CuI unstable, and halides with less Cu too stable.", "r²SCAN+rVV10 puts Cu's and Ag's filled d levels too high, so such a compound's gap is typically 1 to 2 eV too narrow, and can close."], "caution": "Some of these results are doubtful; see the notes after them.", "structure": {"cell": {"a": 12.932, "b": 7.378, "c": 7.439, "beta": 121.05}, "sites": [["Cs", "4i", 0.237, 0, 0.7208], ["Cu", "4i", 0.4365, 0, 0.2978], ["Hg", "2a", 0, 0, 0], ["Cl", "4i", 0.2472, 0, 0.2232], ["Cl", "8j", 0.0217, 0.2463, 0.2785]], "relaxed_in": "r²SCAN+rVV10", "starting_structure": "a calculated one from the Alexandria database"}, "values": {"filled_shells": {"Cs 5p": {"electrons_per_atom": 6.0, "centre_eV": -7.92, "lower_mark_eV": -8.0, "upper_mark_eV": -7.7}, "Cu 3d": {"electrons_per_atom": 9.8, "centre_eV": -1.1, "lower_mark_eV": -3.3, "upper_mark_eV": -0.2}, "Hg 5d": {"electrons_per_atom": 10.0, "centre_eV": -6.69, "lower_mark_eV": -7.2, "upper_mark_eV": -4.7}, "Cl 3p": {"electrons_per_atom": 5.6, "centre_eV": -3.43, "lower_mark_eV": -5.5, "upper_mark_eV": -1.6}}, "shares_within_0.3_eV_of_the_valence_band_top_percent": {"Cu 3d": 70, "Cl 3p": 27, "Hg 5d": 1, "the rest": 2}, "shares_within_0.3_eV_of_the_conduction_band_bottom_percent": {"Cl 3p": 18, "Cu 3d": 15, "the rest": 67}, "shares_of_the_highest_filled_state_percent": {"Cu 3d": 64, "Cl 3p": 32, "Hg 5d": 2, "the rest": 2}, "shares_of_the_lowest_empty_state_percent": {"Cu 3d": 20, "Cl 3p": 17, "the rest": 64}}, "ground_state": {"method": "r²SCAN+rVV10", "program": "our DFT code", "energy_above_hull_meV_per_atom": 32, "magnetic_order": "none"}, "notes_on_the_results": {"notes": ["The highest energy at which Cs 5p holds most of the states is −7.79 eV, and the next band begins 0.50 eV above that.", "The rest of the states lies in shells that aren't named, such as most elements' outer s, or in no orbital, as between the atoms. At the conduction-band bottom it is so large that the named shells are a poor description. Most metals' empty p shells aren't projected on, so their neighbours' counts and shares take in part of that weight."]}, "run_times": {"this_property": ["Our DFT code, r²SCAN+rVV10 single point with density of states (11 atoms, 180 k-points, 900-point k-mesh for the density of states): 62 s on 16 vCPUs (Intel Xeon)."]}}